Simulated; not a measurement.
{"formula": "RhPt2Ga2", "space_group": "P-3m1", "property": "optical response and colour of a metal", "method": {"name": "r²SCAN", "program": "dft", "known_error": "In our tests on 21 metals, its reflectance near 633 nm missed the measured one by 4 percentage points in the median, but by 19 to 28 in copper, TiN and AuAl₂, and in an earlier test by 38 in VN."}, "notes": ["The spectrum is that of independent particles, without local fields or spin–orbit coupling. The free electrons' damping isn't calculated, but taken as 0.1 eV. The transitions between bands are smeared by 0.1 eV, and their lifetimes, which would smooth peaks and dips, are left out.", "A reflectance is a flat surface's at normal incidence, and the colour is that of its mirror reflection in daylight. They and ε are means over polarisations. The film is free-standing and has that mean ε, and the sunlight is AM1.5G. The sphere is far smaller than the wavelength, and a value for a range is a mean over photon energy.", "The lowest plasmon is taken as the first energy at which ε₁ rises through zero with an ε₂ under 2, or under 5 if that zero is sharp. The strongest peak of energy loss can lie far higher. Over 8 eV ε₁ often grazes zero, so the plasmon can be many eV wide, and another zero could have counted. Its energy hasn't been tested against measurement."], "values": {"unscreened_plasma_energy_of_free_electrons_eV": 5.27, "least_unscreened_plasma_energy_over_polarisations_eV": 4.7, "polarisation_of_plasmon_and_onset": "across c", "lowest_plasmon_eV": 20.02, "interband_onset_eV": null, "reflectance_percent": {"450 nm": 53, "550 nm": 57, "633 nm": 58, "650 nm": 59}, "permittivity_at_633_nm": {"ε1": -3.4, "ε2": 21}, "interband_ε2": {"0.5 eV": 28, "0.75 eV": 21, "1 eV": 24, "1.25 eV": 27, "1.5 eV": 27, "2 eV": 20, "3 eV": 12, "5 eV": 7.4}, "plasmonic_quality_−ε1/ε2_at_633_nm": 0.17, "colour_CIELAB": {"L*": 79, "a*": 0, "b*": 4, "C*": 4}, "sunlight_absorbed_by_an_opaque_piece_percent": 41, "daylight_through_a_10_nm_film_percent": 24, "width_of_hyperbolic_range_eV": 0.0, "absorption_of_a_small_sphere_in_water_um2_per_um3": {"400 to 700 nm": 17, "700 to 1350 nm": 5.2}, "mean_interband_ε2_from_800_to_2500_nm": 25}, "structure": {"cell": {"a": 4.137, "c": 5.2}, "sites": [["Rh", "1a", 0, 0, 0], ["Pt", "2d", "1/3", "2/3", 0.3308], ["Ga", "2d", "1/3", "2/3", 0.8156]], "relaxed_in": "r²SCAN", "starting_structure": "a calculated one from the Alexandria database"}, "ground_state": {"method": "r²SCAN", "program": "dft", "energy_above_hull_meV_per_atom": 32, "magnetic_order": "none"}, "notes_on_the_results": {"notes": ["The free electrons' plasma energy is 5.27 eV (5.5 across c and 4.7 along c). The plasmon is given for light polarised across c, where the crystal conducts best. That polarisation's ε₁ first rises through zero at 1.16 eV, but with an ε₂ of 29 that is too damped to count as a plasmon. The lowest zero that is sharp, or has little loss, is the plasmon at 20.02 eV.", "Up to 8 eV, the mean ε₂ of the transitions between bands has a local peak of 28 at 1.4 eV. For light polarised across c, the ε₂ of the transitions between bands is already over 1 at 0.3 eV, the lowest energy that is looked at, so no onset is given. A clear window, in which it stays under 1 just above the plasmon, is looked for only where the plasmon lies under 5 eV.", "At 633 nm, depending on the polarisation, it reflects 59% across c and 56% along c, a contrast of 3 points.", "The absorption of a small sphere of it in water has no strong, clear peak between 0.5 and 5 eV, but rises to 61 μm² per μm³ by 5 eV. The sphere's plasmon needs ε₁ near −3.5 and a small ε₂.", "From 3.89 eV to 4.93 eV, ε₁ is negative for one polarisation and positive for another, and that is the widest of several such stretches. But to count as hyperbolic it has to be larger in size than ε₂ in both, and no such range is 0.05 eV wide. Within that stretch it comes nearest at 4.40 eV, where ε is −1.2 + 8.0i across c and 1.3 + 8.4i along c."]}, "run_times": {"this_property": ["r²SCAN single point with independent-particle optics (5 atoms, 972 k-points, 80 bands, k·p interpolation between the k-points): 52 s on 4 vCPUs (AMD EPYC)."]}}